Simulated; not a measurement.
{"formula": "SrRhPtSi2", "space_group": "I-4m2", "property": "Bader charges", "method": {"name": "r²SCAN, with Bader's analysis of the density", "program": "our DFT code", "known_error": "In our tests on over 100 crystals, our DFT code's and VASP's mean charges of an element differed by 0.01 e in the median, and by about 0.3 e at most, in perchlorates, where our DFT code's match a calculation with all the electrons."}, "notes": ["A Bader charge is not an oxidation state: in a salt it's usually smaller, and in an alloy it also counts how the atoms share the space.", "Our own script averages the atoms' charges, and gives any maximum of the density on a bond between two like atoms of a non-metal or metalloid to those atoms.", "Electrons between the atoms, as in an electride, count as an atom's unless the density has a maximum there.", "The values leave out spin–orbit coupling."], "values": {"mean_charges_e": {"Sr": 1.37, "Rh": -0.76, "Pt": -1.39, "Si": 0.39}, "mean_basin_volumes_Å3": {"Sr": 16.7, "Rh": 19.3, "Pt": 22.9, "Si": 15.3}}, "structure": {"cell": {"a": 4.141, "c": 10.449}, "sites": [["Sr", "2a", 0, 0, 0], ["Rh", "2c", 0, 0.5, 0.25], ["Pt", "2d", 0, 0.5, 0.75], ["Si", "4e", 0, 0, 0.3726]], "relaxed_in": "r²SCAN", "starting_structure": "a calculated one from the Alexandria database"}, "ground_state": {"method": "r²SCAN", "program": "our DFT code", "energy_above_hull_meV_per_atom": 58, "magnetic_order": "none"}, "run_times": {"this_property": ["Our DFT code, r²SCAN single point with Bader charges (5 atoms, 972 k-points): 21 s on 4 vCPUs (AMD EPYC)."]}}